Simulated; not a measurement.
{"series": "A molecule breaks one of a surface atom's bonds (the etchant: H₂O₂; the proton's relay: none; the atom's end groups: (OH); the atom's bonds to the solid: 3; the kind of bond: one to the solid)", "what_changes": "the surface and its site, and where an atom has unlike bonds the one that breaks", "about": "These values are gathered from the members' own records, and the series may have further members that aren't given here. A pair of members is compared in the methods that have both. The methods disagree on it if two put it in opposite orders, each by more than any stated margin, and it's otherwise too close to tell if one is within that margin. Signs are counted likewise. A percentage is null where the mean size is within the margin. Agreement between methods doesn't show that they're right.", "quantities": [{"quantity": "the reaction energy, in eV", "methods_and_checks": ["Plane-wave PAW DFT on slabs in VASP 6.6.1, with no zero-point terms. A learned potential proposed the structures, r²SCAN+rVV10 converged them, and any other method is a single point on those. Where 17 saddles from the same search were set against experiments, mostly for small molecules on silicon and metals, r²SCAN+rVV10's energy from the gas was off by 0.38 eV on average (70% of their mean size), and too low in 16. Against seven measured activation energies of eliminations from silanes, halodisilanes and germanes in the gas, r²SCAN+rVV10 with zero-point terms was off by 0.18 eV on average (8%), and missed our mark on the changes between like reactions (0.28 eV off, or about 100% of their mean size). On those molecules ωB97M-V (7%) and CCSD(T) (5%) met our marks. The highest step of one atom's removal didn't predict the measured activation energies of eight whole etches of Si and SiO₂, and missed our mark. Three of those, all by halogens or their atoms, had a stage for which no path to a stable product was found, and the other five were off by 0.8 eV on average (about 80%). These checks, and any counts of repeated searches, are from calculations in our DFT code, another code. The quickest 26 of 28 steps that were searched afresh in both codes had the same sort of outcome, though in one a search found only a part of the path. Their r²SCAN+rVV10 barriers and other energies differed by a mean 0.018 eV (under 2%), and by at most 0.05 eV but for two reaction energies (0.13 and 0.28 eV), whose searches probably found different products. The other 2 weren't compared. RPBE has no dispersion term, so can put a state that dispersion binds, as it does a large adsorbed molecule, far too high. The methods' agreement is therefore also counted without it."], "members": [{"member": "Si(100)-(2×1), with one H on each dimer atom; site 1; (*Si)₂(*SiH)Si(OH); bond to *Si (a back bond)", "note": "Its own record lists a doubt. A search for the etchant's first reaction there has a record of its own.", "r²SCAN+rVV10": -4.39, "HSE06-D3(BJ)": -4.16, "rev-vdW-DF2": -4.07, "RPBE": -3.28}, {"member": "Si(110), with one H on each top Si atom; site 1; (*Si)(*SiH)₂Si(OH); bond to *Si (a back bond)", "note": "Its own record lists a doubt. A search for the etchant's first reaction there has a record of its own.", "r²SCAN+rVV10": -4.81, "HSE06-D3(BJ)": -4.55, "rev-vdW-DF2": -4.48, "RPBE": -3.87}, {"member": "Si(110), with one H on each top Si atom; site 1; (*Si)(*SiH)₂Si(OH); bond to *SiH (a chain bond)", "note": "Its own record lists a doubt. A search for the etchant's first reaction there has a record of its own.", "r²SCAN+rVV10": -4.2, "HSE06-D3(BJ)": -4.0, "rev-vdW-DF2": -3.84, "RPBE": -2.97}, {"member": "Si(111), with one H on each top Si atom; site 1; (*Si)₃Si(OH); bond to *Si (a back bond)", "note": "Its own record lists a doubt. A search for the etchant's first reaction there has a record of its own.", "r²SCAN+rVV10": -3.84, "HSE06-D3(BJ)": -3.64, "rev-vdW-DF2": -3.52, "RPBE": -2.54}], "agreement": {"margin": 0.03, "all methods but RPBE": {"on_each_member's_sign": {"agree": 4, "disagree": 0}, "on_each_pair's_order": {"agree": 6, "disagree": 0}}, "all methods": {"on_each_member's_sign": {"agree": 4, "disagree": 0}, "on_each_pair's_order": {"agree": 6, "disagree": 0}}, "HSE06-D3(BJ) against r²SCAN+rVV10": {"on_each_member's_sign": {"agree": 4, "disagree": 0}, "on_each_pair's_order": {"agree": 6, "disagree": 0}, "mean_difference": 0.222, "mean_absolute_difference_as_percent_of_the_mean_size": 5.2, "mean_absolute_difference_in_changes_between_members_as_percent_of_their_mean_size": 6.8}, "rev-vdW-DF2 against r²SCAN+rVV10": {"on_each_member's_sign": {"agree": 4, "disagree": 0}, "on_each_pair's_order": {"agree": 6, "disagree": 0}, "mean_difference": 0.332, "mean_absolute_difference_as_percent_of_the_mean_size": 7.7, "mean_absolute_difference_in_changes_between_members_as_percent_of_their_mean_size": 4.2}, "RPBE against r²SCAN+rVV10": {"on_each_member's_sign": {"agree": 4, "disagree": 0}, "on_each_pair's_order": {"agree": 6, "disagree": 0}, "mean_difference": 1.14, "mean_absolute_difference_as_percent_of_the_mean_size": 26.6, "mean_absolute_difference_in_changes_between_members_as_percent_of_their_mean_size": 38.7}}}]}